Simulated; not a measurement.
{"formula": "Ca4Sb2S", "space_group": "I-42d", "property": "Seebeck coefficient against doping and temperature", "of": {"carriers": "electrons"}, "method": {"name": "Boltzmann equation at a constant relaxation time, on r²SCAN's bands with spin–orbit coupling and without rVV10", "program": "The DFT code and BoltzTraP2 26.3.1", "known_error": "In our only tests with gaps over 1 eV in r²SCAN, on three oxides and TiCoSb, whose gaps reach 2.2 eV, it fell short of all 14 measured coefficients, typically by a third."}, "notes": ["BoltzTraP2 interpolated the bands from 99 k-points that symmetry leaves distinct, and misses further points near the edges by about 4 meV.", "Each mass is that of one parabolic band with as many electrons and the same conductivity or Seebeck coefficient.", "The values without an axis are for grains of all orientations side by side.", "While one sign of carrier conducts, the coefficient depends on how the relaxation time changes with energy, and not on its length. The second set of values has scattering in proportion to the density of states, which in doped crystals missed measurements by more, nearly always falling short, and sometimes had the wrong sign.", "Doping only moves the Fermi level in the static crystal's bands, which is crude at 10²¹ per cm³. Phonon drag and polarons are left out, and whether the crystal can be so doped or so heated isn't calculated.", "The remaining notes are on the crystal's structure and ground state.", "The gap in r²SCAN+rVV10 is typically 20 to 30% too narrow, by our tests.", "With spin–orbit coupling a gap in r²SCAN+rVV10 is usually too narrow, so it needn't be nearer the real one than the gap without."], "caution": "Some of these results are doubtful; see the notes after them.", "structure": {"cell": {"a": 9.103, "c": 9.419}, "sites": [["Ca", "16e", 0.071, 0.1903, 0.3041], ["Sb", "8d", 0.3724, 0.25, 0.125], ["S", "4a", 0, 0, 0]], "relaxed_in": "r²SCAN+rVV10", "starting_structure": "a calculated one from the Materials Project"}, "values": {"net_doping_per_cm3": [1e+18, 1e+19, 1e+20, 1e+21], "seebeck_coefficient_microvolt_per_K": {"300 K": [-575, -380, -212, -110], "600 K": [-730, -532, -339, -167], "900 K": [-777, -588, -392, -202]}, "seebeck_coefficient_with_scattering_by_density_of_states_microvolt_per_K": {"300 K": [-463, -268, -93, -8], "600 K": [-606, -408, -216, -69], "900 K": [-602, -486, -292, -119]}, "seebeck_coefficient_by_axis_microvolt_per_K": {"a": {"300 K": [-614, -420, -251, -130], "600 K": [-772, -574, -379, -200], "900 K": [-804, -629, -432, -240]}, "c": {"300 K": [-567, -372, -202, -102], "600 K": [-716, -518, -325, -153], "900 K": [-765, -570, -373, -182]}}, "conductivity_over_relaxation_time_1e18_per_ohm_m_s": {"300 K": [0.028, 0.27, 2.3, 14], "600 K": [0.015, 0.15, 1.4, 12], "900 K": [0.011, 0.11, 1.1, 9.9]}, "conductivity_over_relaxation_time_by_axis_1e18_per_ohm_m_s": {"a": {"300 K": [0.0075, 0.074, 0.68, 5.3], "600 K": [0.0057, 0.056, 0.56, 5.2], "900 K": [0.0052, 0.051, 0.51, 5.0]}, "c": {"300 K": [0.068, 0.66, 5.5, 30], "600 K": [0.033, 0.33, 3.2, 25], "900 K": [0.023, 0.23, 2.3, 20]}}, "undoped_seebeck_coefficient_microvolt_per_K": {"900 K": 409}, "undoped_seebeck_coefficient_with_scattering_by_density_of_states_microvolt_per_K": {"900 K": 706}, "undoped_seebeck_coefficient_by_axis_microvolt_per_K": {"a": {"900 K": 636}, "c": {"900 K": 17}}, "undoped_conductivity_over_relaxation_time_1e18_per_ohm_m_s": {"900 K": 0.0019}, "undoped_conductivity_over_relaxation_time_by_axis_1e18_per_ohm_m_s": {"a": {"900 K": 0.0018}, "c": {"900 K": 0.0021}}, "undoped_carriers_of_each_sign_per_cm3": {"900 K": 4e+16}, "fermi_level_above_the_conduction_band_bottom_eV": {"300 K": [-0.1, -0.04, 0.03, 0.11], "600 K": [-0.3, -0.18, -0.06, 0.08], "900 K": [-0.52, -0.34, -0.16, 0.03]}, "conductivity_mass_in_electron_masses": {"300 K": [1.0, 1.0, 1.2, 2.1], "600 K": [1.9, 1.9, 2.0, 2.4], "900 K": [2.5, 2.5, 2.6, 2.9]}, "seebeck_mass_in_electron_masses": {"300 K": [1.9, 1.9, 2.3, 4.0], "600 K": [3.1, 3.1, 3.2, 3.6], "900 K": [3.2, 3.2, 3.2, 3.2]}, "highest_power_factor_over_relaxation_time_1e10_W_per_m_K2_s": {"300 K": 16, "600 K": 33, "900 K": 40}, "doping_at_that_power_factor_per_cm3": {"300 K": 1e+21, "600 K": 1e+21, "900 K": 1e+21}, "seebeck_coefficient_at_that_power_factor_microvolt_per_K": {"300 K": -110, "600 K": -167, "900 K": -202}, "gap_of_these_bands_eV": 1.34}, "ground_state": {"method": "r²SCAN+rVV10", "program": "dft", "energy_above_hull_meV_per_atom": 68, "magnetic_order": "none"}, "notes_on_the_results": {"notes": ["The undoped crystal's own electrons and holes change the coefficient by 10 μV/K or more up to 10¹⁸ per cm³ at 900 K, and the second set's often at heavier doping and lower temperature too. Those values hang on the gap, and on giving electrons and holes the same relaxation time. r²SCAN usually makes a gap too narrow. HSE06 gives these bands a gap of 1.60 eV.", "The bands have a gap of 1.34 eV, against a gap of 1.50 eV without spin–orbit coupling.", "Within 0.3 eV of their bottom, the conduction bands have minima at Γ (one valley), at the zone-boundary point k = (0.5, 0.5, 0) (2 valleys, 0.16 eV higher), at a point near k = (0.02, 0, 0.78) (2 valleys, 0.23 eV higher) and at Γ (one valley, 0.26 eV higher). Here k is in the reciprocal axes of the conventional cell. Valleys with a barrier of under 15 meV between them count as one.", "The undoped values hang on the gap, and the coefficient above all on the assumption that electrons and holes have the same relaxation time. At 900 K they hold only for a perfect crystal, since a real one's defects can outnumber so few carriers. At 300 and 600 K the gap is too wide for the sums to give them.", "The highest power factor is sought among the dopings of 10¹⁷ to 10²¹ per cm³ that give the coefficient the carriers' own sign, and leave the Fermi level within 0.5 eV of the gap. At 300, 600 and 900 K it is still rising at one of those limits."]}, "run_times": {"this_property": ["r²SCAN single point, 2 runs (14 atoms): 9 s (3×3×3 k-mesh) and 13 s (5×5×5 k-mesh) on 4 vCPUs (AMD EPYC).", "r²SCAN single point with band energies, 2 runs (14 atoms, 3×3×3 k-mesh): 13 s (bands at 3 k-points) and 32 s (bands at 37 k-points) on 4 vCPUs (AMD EPYC).", "r²SCAN+SOC single point with band energies, 3 runs (14 atoms, 3×3×3 k-mesh): from 17 s (bands at 18 k-points) to 78 s (bands at 74 k-points) on 16 vCPUs, summing to 2.8 min.", "BoltzTraP2, band interpolation and Boltzmann transport (14 atoms, 24 bands, 99 irreducible k-points): 4 s on 4 vCPUs (AMD EPYC).", "BoltzTraP2, band interpolation and search for valleys (14 atoms, 24 bands, 99 irreducible k-points): 2 s on 4 vCPUs (AMD EPYC).", "Together these used 50 vCPU-minutes."]}}